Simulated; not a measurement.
{"material": "GaN with Lu on 8.33% of the cation sites, as a (0001) film at +3% biaxial strain", "series": ["GaN with 4 X on cation sites, in a cell of 48 formula units, as a film at +3% strain: the element X changes", "GaN with 4 Lu on cation sites, in a cell of 48 formula units, as a film: the strain changes", "GaN with n Lu on cation sites, in a cell of 48 formula units, as a film at +3% strain: the number n changes"], "method": "Plane-wave PAW DFT in our DFT code, with static nuclei, in a neutral periodic cell of 48 formula units, Ga44Lu4N48. Structures were searched with the learned potential PET-MAD, which also proposed the steps, and relaxed on r²SCAN+rVV10's forces at the k-point (¼, ¼, ¼). Values in r²SCAN, PBEsol and LDA are each relaxed again in that functional, on its own lattice, and HSE06's are single points on the r²SCAN+rVV10 structures. Energies, gaps and charges are taken on four k-points that include Γ, after a search for lower electronic states, which also tries spin in the main method, and in the others if the gap is narrow. A gap is between the last filled and the first empty level there, a defect's included. The smooth cutoff is centred at 570 eV, or 510 eV in HSE06. The film is a bulk cell with no surfaces, whose plane is held at this strain from the same composition's stress-free wurtzite phase (positive is tensile). Its height is free. The cations are in one fixed quasi-random arrangement. Coordinations are Hoppe's effective ones, with their weighted bond lengths. The layered structure is the wurtzite's own cell, relaxed with each column's mean buckling held at zero, so it needn't be a minimum. Two cells' levels are lined up by the mean electrostatic potential at their N atoms. There is no vibrational, surface or interface energy.", "known_errors": ["The checks against measurements give mean differences, for r²SCAN+rVV10 unless another method is named. Our marks were set beforehand. A value's is in brackets, and changes between compositions or stresses have to be within 50% of their size, with 80% going the right way.", "The lattice constant a, against AlScN and GaScN films: 0.8% off on 13 values (mark 1%); the changes are 31% off; 9 of 9 go the right way. This met our marks.", "The ratio c/a, against AlScN, AlBN, GaScN and ZnMgO films: 0.9% off on 20 values (mark 1.5%); the changes are 33% off; 12 of 12 go the right way. This met our marks.", "The HSE06 gap, against AlScN, AlBN, AlYN and ZnMgO films: 12% off on 13 values (mark 10%); the changes are 39% off; 7 of 8 go the right way. This missed our marks.", "The dopant's share past which rock salt is lower than wurtzite, against where it first appears in films: 33% off on 4 values (mark 25%). This missed our marks. It's 49% against 35 to 40% in AlScN, 37% against 58% in ZnMgO, and 19% against 30% in AlCrN.", "Other dopants weren't checked, nor the effects of vacancies or strain.", "VASP's r²SCAN+rVV10 differs by 1% on 7 energies (of 339 meV per formula unit on average).", "In undoped crystals, on 33 energies (of 350 meV per formula unit on average), the differences from the RPA are 3% for r²SCAN+rVV10, 5% for r²SCAN, 9% for PBEsol, 6% for LDA and 4% for HSE06.", "A doped cell's stress-free phases are searched twice, the second time harder. So a lower form may remain.", "Another quasi-random arrangement of the dopants changed 36 energies between phases by 5% on average, and 27 meV per formula unit at most."], "energy_over_the_wurtzite_phase_meV_per_formula_unit": {"layered hexagonal (held flat)": {"r²SCAN+rVV10": 373.6, "r²SCAN": 378.1, "PBEsol": 354.2, "LDA": 368.6, "HSE06": 386.2, "methods_agree_on_the_sign": "yes"}}, "lowest_of_these": {"r²SCAN+rVV10": "wurtzite", "r²SCAN": "wurtzite", "PBEsol": "wurtzite", "LDA": "wurtzite", "HSE06": "wurtzite"}, "changes": {"from": "GaN with Lu on 8.33% of the cation sites, as a (0001) film at 0% biaxial strain", "the layered hexagonal (held flat) phase's energy over the wurtzite phase's, in meV per formula unit": {"r²SCAN+rVV10": -141.3, "r²SCAN": -129.4, "PBEsol": -135.1, "LDA": -145.6, "HSE06": -130.4, "methods_agree_on_the_sign": "yes"}, "the wurtzite phase's gap, in eV": {"r²SCAN+rVV10": -0.46, "r²SCAN": -0.45, "PBEsol": -0.44, "LDA": -0.45, "HSE06": -0.47, "methods_agree_on_the_sign": "yes"}, "the wurtzite phase's last filled and first empty levels, in eV": {"HSE06": [0.21, -0.26]}}, "phases": {"wurtzite": {"search": "PET-MAD relaxed 17 starts, of which 17 kept this phase, and r²SCAN+rVV10 refined 1.", "r²SCAN+rVV10": {"a_A": 3.318, "c_A": 5.105, "c_over_a": 1.539, "mean_u": 0.3876, "least_and_most_buckling_of_a_column_A": [0.45, 0.61], "volume_per_cation_site_A3": 24.33, "by_element": {"Ga": {"coordination": 4.0, "bond_A": 1.978, "bader_charge_e": 1.64}, "Lu": {"coordination": 4.0, "bond_A": 2.181, "bader_charge_e": 1.98}, "N": {"coordination": 3.9, "bond_A": 1.987, "bader_charge_e": -1.67}}, "mean_stress_in_the_plane_GPa": 10.7}, "r²SCAN": {"a_A": 3.325, "c_A": 5.119}, "PBEsol": {"a_A": 3.322, "c_A": 5.115}, "LDA": {"a_A": 3.291, "c_A": 5.068}, "gap_eV": {"r²SCAN+rVV10": 1.95, "r²SCAN": 1.95, "PBEsol": 1.51, "LDA": 1.74, "HSE06": 2.8}}, "layered hexagonal (held flat)": {"r²SCAN+rVV10": {"a_A": 3.318, "c_A": 4.771, "c_over_a": 1.438, "mean_u": 0.5, "least_and_most_buckling_of_a_column_A": [0.0, 0.0], "volume_per_cation_site_A3": 22.74, "by_element": {"Ga": {"coordination": 3.4, "bond_A": 1.92, "bader_charge_e": 1.69}, "Lu": {"coordination": 4.5, "bond_A": 2.168, "bader_charge_e": 1.96}, "N": {"coordination": 3.3, "bond_A": 1.93, "bader_charge_e": -1.72}}, "mean_stress_in_the_plane_GPa": -4.4}, "r²SCAN": {"a_A": 3.325, "c_A": 4.807}, "PBEsol": {"a_A": 3.322, "c_A": 4.783}, "LDA": {"a_A": 3.291, "c_A": 4.734}, "gap_eV": {"r²SCAN+rVV10": 1.86, "r²SCAN": 1.82, "PBEsol": 1.39, "LDA": 1.66, "HSE06": 2.69}, "last_filled_and_first_empty_levels'_shifts_from_the_wurtzite_phase_eV": {"HSE06": [0.43, 0.32]}}}, "r²SCAN+rVV10_structure_of_the_wurtzite_phase": {"cell_A": [[9.953, 0.0, 0.0], [0.0, 11.493, 0.0], [0.0, 0.0, 10.21]], "fractional_positions": {"Ga": "0.9996 0.0019 0.0002; 0.1655 0.2503 0.9990; 0.0009 0.1663 0.2514; 0.1575 0.4141 0.2481; 0.9945 0.9995 0.5017; 0.1608 0.2518 0.5019; 0.9998 0.1672 0.7503; 0.1641 0.4192 0.7524; 0.9989 0.5004 0.0004; 0.1650 0.7497 0.9998; 0.0026 0.6674 0.2516; 0.1589 0.9153 0.2480; 0.9940 0.4981 0.5016; 0.1595 0.7534 0.5020; 0.0001 0.6661 0.7500; 0.1643 0.9169 0.7543; 0.3323 0.0004 0.0045; 0.5002 0.2477 0.0028; 0.3303 0.1723 0.2490; 0.5067 0.4080 0.2530; 0.5057 0.2448 0.4993; 0.3317 0.1612 0.7529; 0.3324 0.5007 0.0090; 0.4949 0.7531 0.9964; 0.3291 0.6786 0.2497; 0.5027 0.9191 0.2484; 0.5058 0.7529 0.5045; 0.3283 0.6690 0.7509; 0.5002 0.9172 0.7529; 0.6682 0.0001 0.0002; 0.8343 0.2486 0.0007; 0.6693 0.1639 0.2505; 0.8355 0.4104 0.2511; 0.6734 0.9977 0.5010; 0.8336 0.2486 0.5009; 0.6687 0.1606 0.7509; 0.8384 0.4164 0.7517; 0.6679 0.4938 0.0008; 0.8400 0.7536 0.9992; 0.8381 0.9200 0.2509; 0.6771 0.5006 0.5028; 0.8341 0.7503 0.5030; 0.6719 0.6697 0.7545; 0.8355 0.9173 0.7512", "Lu": "0.3322 0.9997 0.4879; 0.4998 0.4149 0.7416; 0.3286 0.5040 0.4772; 0.6672 0.6671 0.2380", "N": "0.0001 0.0039 0.1909; 0.1641 0.2507 0.1899; 0.9983 0.1642 0.4438; 0.1446 0.4095 0.4372; 0.0000 0.0014 0.6942; 0.1670 0.2506 0.6950; 0.0000 0.1670 0.9418; 0.1666 0.4176 0.9463; 0.9966 0.5012 0.1914; 0.1634 0.7505 0.1904; 0.9981 0.6637 0.4442; 0.1460 0.9115 0.4376; 0.0000 0.4998 0.6939; 0.1632 0.7528 0.6944; 0.0006 0.6658 0.9413; 0.1657 0.9169 0.9468; 0.3305 0.0024 0.2016; 0.5009 0.2449 0.1941; 0.3312 0.1850 0.4386; 0.5187 0.4097 0.4492; 0.3306 0.9962 0.7010; 0.5005 0.2301 0.6898; 0.3324 0.1662 0.9458; 0.4968 0.4156 0.9543; 0.3334 0.5011 0.2080; 0.4848 0.7602 0.1852; 0.3326 0.6911 0.4399; 0.5195 0.9117 0.4387; 0.3181 0.5084 0.6903; 0.5008 0.7498 0.6981; 0.3310 0.6661 0.9440; 0.4998 0.9194 0.9445; 0.6695 0.9995 0.1912; 0.8356 0.2463 0.1927; 0.6707 0.1625 0.4420; 0.8342 0.4136 0.4426; 0.6693 0.9963 0.6937; 0.8328 0.2494 0.6932; 0.6674 0.1662 0.9433; 0.8349 0.4144 0.9430; 0.6694 0.4823 0.1906; 0.8508 0.7596 0.1891; 0.6687 0.6657 0.4509; 0.8344 0.9152 0.4430; 0.6841 0.5080 0.6942; 0.8363 0.7526 0.6956; 0.6677 0.6668 0.9520; 0.8344 0.9184 0.9422"}}, "run_times": ["one phase's search with PET-MAD, and its r²SCAN+rVV10 relaxations in our DFT code (96 atoms): 175 s on 4 vCPUs (AMD EPYC).", "one phase's search with PET-MAD, and its r²SCAN+rVV10 relaxations in our DFT code (96 atoms): 116 s on 8 vCPUs (AMD EPYC).", "one phase's r²SCAN+rVV10 relaxations in our DFT code as a clamped film, with starts and steps from PET-MAD (96 atoms): 176 s on 8 vCPUs (Intel Xeon).", "one route's r²SCAN+rVV10 relaxations and elastic bands in our DFT code, with starts and steps from PET-MAD (96 atoms): 554 s on 8 vCPUs (Intel Xeon).", "r²SCAN+rVV10 single points in our DFT code, with a search for lower electronic states and Bader charges (96 atoms): 741 s on 8 vCPUs (Intel Xeon).", "the phases, bands and saddle relaxed again in r²SCAN, in our DFT code, with steps from PET-MAD (96 atoms): 975 s on 8 vCPUs (Intel Xeon).", "r²SCAN single points in our DFT code, with a search for lower electronic states (96 atoms): 102 s on 8 vCPUs (AMD EPYC).", "the phases, bands and saddle relaxed again in PBEsol, in our DFT code, with steps from PET-MAD (96 atoms): 351 s on 8 vCPUs (Intel Xeon).", "PBEsol single points in our DFT code, with a search for lower electronic states (96 atoms): 113 s on 8 vCPUs (Intel Xeon).", "the phases, bands and saddle relaxed again in LDA, in our DFT code, with steps from PET-MAD (96 atoms): 337 s on 8 vCPUs (Intel Xeon).", "LDA single points in our DFT code, with a search for lower electronic states (96 atoms): 86 s on 8 vCPUs (AMD EPYC).", "HSE06 single points in our DFT code, with a search for lower electronic states (96 atoms): 1,095 s on 16 vCPUs (Intel Xeon)."]}